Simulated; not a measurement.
{"material": "LaRu₂ on InP(110)", "family": "metallic compounds on III–V and II–VI semiconductors", "design": {"semiconductor": "InP", "face": "(110)", "contact": "LaRu2"}, "name": "LaRu₂ on InP(110)", "semiconductor": "InP", "semiconductor_face": "(110)", "contact": "LaRu2", "contact_structure": "relaxed from COD 1523459", "contact_space_group": "Fd-3m", "spin": "none, so any magnetic order is left out", "terminating_element": null, "segregated_element": null, "method": "Periodic cells of alternating semiconductor and contact, each with two interfaces and its own orientation of the contact, which takes the strain. The learned potential PET-MAD chose each cell's endings and arrangement. Our DFT code then relaxed all but the semiconductor's middle in r²SCAN (PAW, 480 eV). A barrier joins r²SCAN's Fermi level to the bulk's HSE06 band edges through the electrostatic potential in that middle, with spin–orbit coupling in the valence edge. It and the interface energy are means of the cell's two interfaces. The interface energy is against the bulk semiconductor and the strained contact, whose strain energy is the learned potential's, at the chemical potentials given, which are in the middle of any range that is left free, and against the pure element for any added atoms. That with no reservoir has each cell at the potentials that favour it least, of those that the two crystals allow. A relaxation has settled once its forces are under 0.12 eV/Å and the next step promises under 0.03 eV, or once they are under 0.35 eV/Å and two steps have gained under 0.03 eV.", "check_against_measurements": {"summary": "This method failed its comparison with measurements on such contacts. Against 47 published barriers of cleanly laid contacts on III–V crystals, nearly all pure metals and two on an antimony-covered face, it was 0.30 eV off (root mean square), and 0.19 eV too low on average. The difference between two contacts on one crystal was 0.22 eV off, which is worse than the 0.17 eV of predicting none, though the difference between two semiconductors under one metal did beat that. These compounds, the ordered alloys and interface energies are unchecked. So these values are this method's, and aren't known to be a real contact's.", "properties": {}}, "notes": ["every interface is clean and at 0 K; the search lets the outer 3 to 4 Å of each crystal mix, which for a reactive metal can take up most or all of the contact, as that may be only 11 Å thick", "the search is short and can miss the lowest arrangement, and the barriers have no image lowering or band bending", "the k-mesh is shifted to leave out the zone's centre, so states at a band's very edge aren't sampled; a negative barrier means that the Fermi level lies in the band, and its size is rough", "VASP supplied the band edges' small steps from the k-mesh to the true extrema, and the spin–orbit shift"], "caution": "Some of these results are doubtful; see the notes after them.", "electron_barrier_eV": 0.27, "hole_barrier_eV": 1.06, "hse06_band_gap_eV": 1.34, "interface_energy_J_per_m2": -1.64, "interface_energy_with_no_reservoir_J_per_m2": -1.44, "values_are": "means over the cells", "cells_without_a_result": 0, "barrier_standard_error_eV": 0.23, "barrier_standard_error_is": "from the difference between a cell's two interfaces", "chemical_potentials_against_the_elements_eV": {"In": -0.38, "P": -0.38, "La": -0.15, "Ru": -0.08}, "cells": [{"contact_face": "(110)", "contact_strains_percent": [-5.8, -5.8], "area_angstrom2": 73.9, "formula": "In35La23P38Ru36", "electron_barrier_eV": 0.27, "hole_barrier_eV": 1.06, "interface_energy_J_per_m2": -1.64, "rough_electron_barriers_at_the_semiconductors_upper_and_lower_faces_from_the_field_in_its_middle_eV": [0.5, 0.04], "depth_of_the_deepest_atom_whose_bonding_differs_from_the_bulks_angstrom": 4.0, "k_mesh": [4, 4, 1], "largest_force_eV_per_angstrom": 0.072, "relaxation_settled": true, "thickest_mixed_layer_angstrom": 4.6, "contact_atoms": 59, "contact_atoms_over_3.6_angstrom_from_the_semiconductors": 23, "structure_from_the_learned_potential": {"lattice_angstrom": [[4.174, 5.904, 0.0], [-8.349, 5.904, 0.0], [2.666, -2.439, 39.6]], "species": ["La", "La", "La", "La", "Ru", "Ru", "Ru", "Ru", "Ru", "Ru", "Ru", "Ru", "Ru", "In", "P", "P", "Ru", "La", "La", "La", "Ru", "Ru", "In", "In", "P", "La", "In", "P", "P", "In", "La", "P", "P", "In", "In", "In", "P", "In", "In", "In", "P", "P", "P", "In", "In", "In", "P", "P", "P", "In", "In", "In", "P", "P", "P", "In", "In", "In", "P", "P", "P", "In", "In", "In", "P", "P", "P", "In", "In", "In", "P", "P", "P", "P", "P", "In", "In", "P", "In", "In", "P", "In", "P", "P", "In", "In", "P", "In", "La", "In", "Ru", "La", "P", "P", "Ru", "P", "La", "La", "Ru", "La", "La", "Ru", "P", "P", "Ru", "Ru", "Ru", "Ru", "Ru", "Ru", "Ru", "Ru", "La", "La", "La", "La", "Ru", "Ru", "Ru", "Ru", "Ru", "Ru", "La", "La", "La", "La", "Ru", "Ru", "Ru", "Ru", "Ru", "Ru"], "cartesian_positions_angstrom": [[1.028, 4.768, -16.167], [-2.158, 4.701, -16.037], [-3.147, 7.738, -15.88], [-6.329, 7.66, -15.896], [1.538, 7.632, -15.929], [3.626, 6.108, -15.841], [-0.56, 9.191, -15.792], [-6.693, 4.775, -15.659], [-0.577, 2.423, -14.546], [-0.522, 7.032, -14.394], [-4.696, 9.903, -14.344], [-4.604, 5.65, -14.267], [-0.452, 4.613, -13.47], [1.95, 6.097, -13.336], [-2.3, 6.068, -13.273], [-4.913, 7.804, -13.19], [1.582, 3.272, -13.139], [-3.14, 3.297, -12.896], [-7.388, 6.257, -12.666], [-2.166, 9.05, -12.674], [-3.787, 6.624, -11.646], [-0.744, 6.355, -11.452], [-0.338, 3.156, -11.218], [2.237, 6.76, -10.387], [-0.158, 8.472, -10.36], [-5.601, 8.869, -10.266], [-5.284, 5.173, -9.954], [-3.768, 10.995, -9.806], [0.338, 5.11, -9.631], [-2.496, 7.657, -9.596], [-2.378, 4.146, -8.869], [-6.326, 7.698, -7.442], [-1.996, 1.575, -7.4], [-8.227, 5.987, -7.318], [-4.54, 5.962, -7.213], [0.137, 6.023, -7.186], [-2.19, 7.14, -7.166], [-2.087, 8.855, -5.218], [-6.262, 8.855, -5.218], [-2.087, 2.952, -5.218], [-4.174, 4.428, -5.218], [-4.174, 10.331, -5.218], [0.0, 4.428, -5.218], [-4.174, 5.904, -3.131], [-4.174, 11.807, -3.131], [0.0, 5.904, -3.131], [-2.087, 7.38, -3.131], [-6.262, 7.38, -3.131], [2.087, 7.38, -3.131], [-2.087, 8.855, -1.044], [-6.262, 8.855, -1.044], [-2.087, 2.952, -1.044], [-4.174, 4.428, -1.044], [-4.174, 10.331, -1.044], [0.0, 4.428, -1.044], [-4.174, 5.904, 1.044], [-8.349, 5.904, 1.044], [0.0, 5.904, 1.044], [-2.087, 7.38, 1.044], [-6.262, 7.38, 1.044], [2.087, 7.38, 1.044], [-2.087, 8.855, 3.131], [-6.262, 8.855, 3.131], [-2.087, 2.952, 3.131], [-4.174, 4.428, 3.131], [-4.174, 10.331, 3.131], [0.0, 4.428, 3.131], [-4.174, 5.904, 5.218], [-8.349, 5.904, 5.218], [0.0, 5.904, 5.218], [-2.087, 7.38, 5.218], [-6.262, 7.38, 5.218], [2.087, 7.38, 5.218], [-4.171, 4.356, 7.238], [-4.185, 10.304, 7.274], [2.048, 2.974, 7.283], [-2.103, 8.821, 7.308], [-0.01, 4.479, 7.35], [-2.056, 2.918, 7.375], [-4.209, 5.908, 9.209], [-6.341, 7.372, 9.336], [-4.222, 11.568, 9.462], [-2.105, 7.387, 9.458], [-2.016, 1.509, 9.555], [0.034, 5.664, 9.685], [-2.416, 9.341, 11.264], [-4.278, 4.442, 11.31], [-5.046, 8.179, 11.51], [0.158, 2.742, 11.575], [0.774, 7.904, 11.771], [-4.801, 10.796, 11.948], [-2.24, 6.087, 12.398], [-7.228, 6.005, 12.536], [1.919, 4.756, 13.544], [-5.604, 6.852, 13.726], [-1.938, 3.22, 13.88], [-4.77, 3.979, 14.427], [-3.733, 9.464, 14.5], [0.168, 3.719, 14.571], [-0.447, 0.823, 14.874], [0.377, 6.766, 14.992], [-2.117, 5.251, 15.071], [-3.923, 6.61, 15.288], [-6.403, 8.294, 15.292], [2.345, 4.517, 16.148], [-2.157, 2.905, 16.291], [-6.108, 6.091, 16.368], [-2.116, 7.607, 16.373], [-1.979, 9.771, 17.648], [-4.067, 11.195, 17.748], [0.043, 8.208, 17.872], [2.119, 6.655, 17.869], [-0.439, 5.261, 17.805], [0.491, 2.319, 17.842], [-4.595, 8.272, 17.847], [-3.576, 5.174, 17.895], [-2.036, 3.001, 19.317], [-6.198, 6.017, 19.281], [2.155, 4.538, 19.303], [-1.995, 7.475, 19.309], [-1.998, 5.269, 20.791], [-6.221, 8.195, 20.649], [-3.554, 9.707, 20.666], [0.568, 6.75, 20.847], [-0.478, 0.835, 20.759], [-4.621, 3.786, 20.818], [0.06, 3.805, 20.754], [-4.096, 6.72, 20.71], [-2.016, 7.483, 22.256], [2.137, 4.565, 22.189], [-2.046, 3.052, 22.268], [-6.221, 5.973, 22.192]]}, "structure_relaxed_in_r2scan": {"lattice_angstrom": [[4.174, 5.904, 0.0], [-8.349, 5.904, 0.0], [2.764, -2.46, 39.866]], "species": ["La", "La", "La", "La", "Ru", "Ru", "Ru", "Ru", "Ru", "Ru", "Ru", "Ru", "Ru", "In", "P", "P", "Ru", "La", "La", "La", "Ru", "Ru", "In", "In", "P", "La", "In", "P", "P", "In", "La", "P", "P", "In", "In", "In", "P", "In", "In", "In", "P", "P", "P", "In", "In", "In", "P", "P", "P", "In", "In", "In", "P", "P", "P", "In", "In", "In", "P", "P", "P", "In", "In", "In", "P", "P", "P", "In", "In", "In", "P", "P", "P", "P", "P", "In", "In", "P", "In", "In", "P", "In", "P", "P", "In", "In", "P", "In", "La", "In", "Ru", "La", "P", "P", "Ru", "P", "La", "La", "Ru", "La", "La", "Ru", "P", "P", "Ru", "Ru", "Ru", "Ru", "Ru", "Ru", "Ru", "Ru", "La", "La", "La", "La", "Ru", "Ru", "Ru", "Ru", "Ru", "Ru", "La", "La", "La", "La", "Ru", "Ru", "Ru", "Ru", "Ru", "Ru"], "cartesian_positions_angstrom": [[0.951, 4.768, -16.224], [-2.218, 4.706, -16.156], [-3.176, 7.775, -15.982], [-6.377, 7.675, -15.949], [1.508, 7.62, -16.062], [3.625, 6.037, -15.861], [-0.603, 9.182, -15.854], [-6.683, 4.788, -15.732], [-0.656, 2.397, -14.622], [-0.581, 7.08, -14.418], [-4.696, 9.885, -14.327], [-4.619, 5.622, -14.308], [-0.527, 4.516, -13.5], [1.85, 6.045, -13.393], [-2.339, 6.061, -13.396], [-4.876, 7.731, -13.24], [1.617, 3.193, -13.153], [-3.113, 3.262, -12.97], [-7.445, 6.27, -12.681], [-2.137, 9.076, -12.75], [-3.716, 6.581, -11.681], [-0.795, 6.39, -11.505], [-0.298, 3.182, -11.212], [2.271, 6.715, -10.485], [-0.153, 8.544, -10.423], [-5.576, 8.833, -10.28], [-5.291, 5.208, -9.984], [-3.758, 10.973, -9.808], [0.254, 5.187, -9.696], [-2.449, 7.694, -9.614], [-2.37, 4.112, -8.798], [-6.353, 7.705, -7.45], [-2.014, 1.562, -7.377], [-8.246, 5.982, -7.324], [-4.582, 5.936, -7.244], [0.114, 6.018, -7.206], [-2.22, 7.132, -7.175], [-2.087, 8.855, -5.218], [-6.262, 8.855, -5.218], [-2.087, 2.952, -5.218], [-4.174, 4.428, -5.218], [-4.174, 10.331, -5.218], [0.0, 4.428, -5.218], [-4.174, 5.904, -3.131], [-4.174, 11.807, -3.131], [0.0, 5.904, -3.131], [-2.087, 7.38, -3.131], [-6.262, 7.38, -3.131], [2.087, 7.38, -3.131], [-2.087, 8.855, -1.044], [-6.262, 8.855, -1.044], [-2.087, 2.952, -1.044], [-4.174, 4.428, -1.044], [-4.174, 10.331, -1.044], [0.0, 4.428, -1.044], [-4.174, 5.904, 1.044], [-8.349, 5.904, 1.044], [0.0, 5.904, 1.044], [-2.087, 7.38, 1.044], [-6.262, 7.38, 1.044], [2.087, 7.38, 1.044], [-2.087, 8.855, 3.131], [-6.262, 8.855, 3.131], [-2.087, 2.952, 3.131], [-4.174, 4.428, 3.131], [-4.174, 10.331, 3.131], [0.0, 4.428, 3.131], [-4.174, 5.904, 5.218], [-8.349, 5.904, 5.218], [0.0, 5.904, 5.218], [-2.087, 7.38, 5.218], [-6.262, 7.38, 5.218], [2.087, 7.38, 5.218], [-4.171, 4.37, 7.25], [-4.179, 10.3, 7.264], [2.039, 2.99, 7.279], [-2.095, 8.812, 7.339], [-0.02, 4.483, 7.324], [-2.056, 2.914, 7.389], [-4.235, 5.93, 9.226], [-6.352, 7.406, 9.341], [-4.201, 11.586, 9.451], [-2.112, 7.396, 9.489], [-2.042, 1.487, 9.57], [-0.011, 5.609, 9.691], [-2.434, 9.332, 11.366], [-4.288, 4.414, 11.303], [-5.101, 8.276, 11.573], [0.072, 2.69, 11.549], [0.727, 7.863, 11.785], [-4.807, 10.91, 11.986], [-2.282, 6.077, 12.41], [-7.182, 5.984, 12.629], [1.886, 4.759, 13.49], [-5.624, 6.919, 13.801], [-1.91, 3.222, 13.915], [-4.757, 4.011, 14.424], [-3.727, 9.488, 14.613], [0.204, 3.728, 14.583], [-0.447, 0.783, 15.002], [0.357, 6.746, 15.045], [-2.098, 5.233, 15.192], [-3.926, 6.61, 15.351], [-6.386, 8.333, 15.394], [2.355, 4.543, 16.269], [-2.142, 2.824, 16.266], [-6.098, 6.127, 16.436], [-2.113, 7.694, 16.314], [-1.985, 9.73, 17.79], [-4.024, 11.137, 17.897], [0.077, 8.236, 17.949], [2.153, 6.709, 17.991], [-0.393, 5.32, 17.926], [0.511, 2.307, 17.981], [-4.554, 8.238, 17.993], [-3.561, 5.129, 17.948], [-1.985, 3.014, 19.45], [-6.177, 5.998, 19.428], [2.184, 4.591, 19.393], [-1.904, 7.485, 19.442], [-1.922, 5.292, 20.957], [-6.193, 8.17, 20.806], [-3.572, 9.638, 20.869], [0.628, 6.802, 20.978], [-0.4, 0.871, 20.904], [-4.567, 3.835, 20.954], [0.163, 3.918, 20.884], [-4.062, 6.655, 20.867], [-1.969, 7.514, 22.424], [2.19, 4.597, 22.365], [-1.988, 3.086, 22.438], [-6.186, 5.943, 22.375]]}}], "notes_on_the_results": {"notes": ["in cell 1 the two interfaces together are rich in the semiconductor's anions, as the search could choose among a face's endings and add atoms; a real contact with fewer to draw on could have another barrier", "at electron barriers under 0.09 eV the Fermi level is inside r²SCAN's own conduction band, whose electrons may hold the barrier up", "in its cell the two crystals have mixed, so the interface isn't abrupt: the barrier there is that of the mixed layer found, and not of the contact's own crystal and face, and the interface energy includes the heat of that reaction, as far as this thin cell and short search let it go", "the search could add or remove atoms at the chemical potentials given, as if from a reservoir, and the interface energy includes what that gained; had the two crystals been their only source, with pure elements left over, the same cells would give −1.44 J/m², or less if those elements reacted in turn", "the learned potential has this contact's own cell up to 5% from r²SCAN's, so its choice of cells, and the strain energy that the interface energy rests on, are less sure"]}, "run_times": ["structure search with the learned potential PET-MAD (132 atoms): 984 s on 16 vCPUs (AMD EPYC).", "r²SCAN relaxation in our DFT code (132 atoms): 425 s on 16 vCPUs (AMD EPYC).", "r²SCAN single point in our DFT code (132 atoms): 902 s on 16 vCPUs (AMD EPYC)."]}